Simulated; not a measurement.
{"formula": "Ce2Co7B3", "space_group": "P6/mmm", "property": "magnetic ground state among collinear orders", "method": {"name": "r²SCAN", "program": "dft", "known_error": "On compounds of Ce, Yb and the actinides in our tests, it told rightly whether a magnet has a net moment or is an antiferromagnet in 29 of 41, and gave moments to 30 of 43 that have no magnetic order. Its competing phases and elements may have used any of our builds. Put on one zero, their energies agreed within 0.13 meV per atom in nine of ten, but about one magnetic run in fifty ended in another state."}, "notes": ["The moments are spins alone, and a site's is that within a sphere whose radius is about 0.4 of its atom's shortest bond.", "A label such as Ce1 counts that element's sites, in the structure's order.", "Moments that are too large can reverse the polarisation's sign, as they do in iron.", "r²SCAN leaves the 4f electron of trivalent Ce at the Fermi level, which can make an insulator a metal. A partly filled 4f shell has several states in r²SCAN, and a calculation can end in one that is up to 0.1 eV per atom above the lowest. r²SCAN puts the magnetic metals Cr, Fe and Co too low in energy beside many of their compounds, so one that has been made can seem unstable, most of all where that element is among its competing phases.", "In our tests r²SCAN made most magnetic metals' net moments too large, a few by over half. A weak moment can be several times too large, and even a large one may not be real.", "The moment on Ce is the spin alone, without the orbital moment, which opposes the spin and is usually larger."], "caution": "Some of these results are doubtful; see the notes after them.", "values": {"magnetic_order": "ferrimagnetic", "kind_of_order_is_decided_in_this_method": true, "net_moment_μB_per_formula_unit": 3.89, "magnetisation_T": 0.32, "site_moments_μB": {"Ce1": -1.0, "Ce2": -0.44, "Ce3": -0.64, "Co1": 1.92, "Co2": 1.11, "Co3": 0.35, "B2": -0.04}, "list_of_orders": [{"order": "the ground state's order (spins opposed in none of the Co1–Co2 pairs at 2.44 Å, none of the Co3–Co3 pairs at 2.87 Å and all of the Ce3–Co2 pairs at 2.86 Å) with another filling of the orbitals", "energy_meV_per_magnetic_atom": -5.2}, {"order": "the ground state's order (spins opposed in none of the Co1–Co2 pairs at 2.44 Å, none of the Co3–Co3 pairs at 2.87 Å and all of the Ce3–Co2 pairs at 2.86 Å)", "energy_meV_per_magnetic_atom": -4.7}, {"order": "spins opposed in half of the Co1–Co2 pairs at 2.44 Å, none of the Co3–Co3 pairs at 2.87 Å and 2/3 of the Ce3–Co2 pairs at 2.86 Å (0.3 to 0.6 μB on Ce)", "energy_meV_per_magnetic_atom": 57}]}, "structure": {"cell": {"a": 5.088, "c": 12.478}, "sites": [["Ce", "1a", 0, 0, 0], ["Ce", "1b", 0, 0, 0.5], ["Ce", "2e", 0, 0, 0.2607], ["Co", "2c", "1/3", "2/3", 0], ["Co", "6i", 0.5, 0, 0.1564], ["Co", "6i", 0.5, 0, 0.3851], ["B", "2d", "1/3", "2/3", 0.5], ["B", "4h", "1/3", "2/3", 0.2696]], "relaxed_in": "r²SCAN", "starting_structure": "a measured one from the Crystallography Open Database"}, "ground_state": {"method": "r²SCAN", "program": "dft", "energy_above_hull_meV_per_atom": 12}, "notes_on_the_results": {"notes": ["By their coarse meshes of k-points, the list's energies can be several meV off.", "The polarisation is averaged over about 0.1 eV, and is negative since it favours the minority spin.", "Spins are parallel out to 2.54 Å, and opposed in all of the Ce3–Co2 pairs at 2.86 Å and in all of the Ce1–Co1 pairs at 2.94 Å. That leaves out the Ce and Co atoms with smaller moments.", "This is the lowest state found from 89 collinear starts. The list's distances and energies, per magnetic atom, are from rougher runs with fewer k-points, on the structure relaxed from parallel spins. With the two compared states relaxed and with the full k-points, the lowest of them no longer lies lower. Some spins of a parallel start turned over by themselves, so there is no relaxed parallel state to compare with. The list leaves out further states, from +58 up. The atoms that count as magnetic here are 3/4 of the Ce and 4/7 of the Co."]}}